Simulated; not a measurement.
{"formula": "Pt2PdIn", "space_group": "P4/mmm", "property": "phonon-limited electrical resistivity", "method": {"name": "Harmonic phonons and their coupling to the electrons by linear response in r²SCAN, without spin–orbit coupling, and then the Boltzmann equation, whose result our own script scales to the converged plasma energy", "program": "dft", "known_error": "In our tests it gave 0.35 to 1.6 times the measured resistivities of 37 compounds, and typically 0.85 times."}, "notes": ["Pt and Pd are ordered here on sites with like surroundings, over which a real sample may mix them at random. The resistivity is the ordered model's. Scattering by disorder is left out, and can far outweigh the phonons', so the disordered alloy's may be many times higher.", "The mesh of phonons stands for a supercell 12 Å wide. The electrons' smearing of 0.4 eV, with which the phonons were calculated, can hide a weak charge-density wave. For the sums over the Fermi surface, the phonons and their coupling were interpolated onto a much denser mesh.", "The resistivity that is given without an axis is the inverse of the conductivity's mean over directions, the mean free path is a mean too, and the plasma energy a root mean square.", "Spin fluctuations are left out, and if they are strong here they would add to the resistivity. Spin–orbit coupling is left out, which may matter with Pt.", "In our tests on 20 superconductors, λ in r²SCAN was typically 1.5 times the value inferred from experiment."], "caution": "Some of these results are doubtful; see the notes after them.", "values": {"resistivity_300K_microohm_cm": 19, "resistivity_by_axis_300K_microohm_cm": {"a": 18, "c": 22}, "resistivity_rise_300K_percent_per_K": 0.34, "resistivity_77K_microohm_cm": 3.9, "resistivity_of_8nm_wire_along_best_of_three_axes_300K_microohm_cm": 31, "current_weighted_mean_free_path_300K_nm": 6.4, "drude_lifetime_300K_fs": 10, "electronic_thermal_conductivity_by_wiedemann_franz_300K_W_per_m_K": 38, "plasma_energy_eV": 5.0, "plasma_energy_by_axis_eV": {"a": 5.1, "c": 4.6}, "root_mean_square_fermi_speed_1e6_m_per_s": 0.42, "states_of_both_spins_at_fermi_level_per_eV_per_atom": 0.87, "electron_phonon_coupling_lambda": 0.39, "transport_electron_phonon_coupling": 0.41, "phonon_energy_below_which_half_of_the_transport_coupling_lies_meV": 10, "phonon_energy_below_which_half_of_the_resistivity_at_77K_lies_meV": 10}, "structure": {"cell": {"a": 3.988, "c": 4.052}, "sites": [["Pt", "2e", 0, 0.5, 0.5], ["Pd", "1a", 0, 0, 0], ["In", "1c", 0.5, 0.5, 0]], "relaxed_in": "r²SCAN", "starting_structure": "a calculated one from the Alexandria database"}, "ground_state": {"method": "r²SCAN", "program": "dft", "energy_above_hull_meV_per_atom": 5, "magnetic_order": "none"}, "notes_on_the_results": {"notes": ["In μΩ cm, the resistivity is 1207 times the transport coupling, λ_tr, over the square of the plasma energy in eV, times 0.98 for how fully 300 K excites the phonons, and times 0.96 for the rest: the current favours the states that scatter least, and the bands change within kT of the Fermi level. The rise with temperature and the value at 77 K are by Ziman's formula, which at 77 K lay 10 to 80% above the full Boltzmann equation in our tests.", "The wire is a square one along a, the best of three directions at right angles, whose walls scatter every electron diffusely. Wires in other directions may differ: in our two tests on cubic metals, they gave up to 7% more in NiAl, and about twice as much in ReO₃.", "The mean free path isn't scaled to the converged plasma energy, and its convergence with the mesh for the Fermi surface wasn't checked. With an eighth of the points on the mesh for the Fermi surface, the resistivity comes out within 1%, and the wire's differs by 1%. The full mesh's density of states is within 3% of the converged one. The phonons' own mesh wasn't refined. The phonons were calculated directly at none of the wavevectors that would double the primitive cell, so an instability there could be missed."]}, "run_times": {"this_property": ["r²SCAN single point (4 atoms, 128 k-points): 16 s on 4 vCPUs (Intel Xeon).", "r²SCAN relaxation (4 atoms, 588 k-points, 2 steps): 21 s on 4 vCPUs (Intel Xeon).", "r²SCAN relaxation (4 atoms, 3,168 k-points, 2 steps): 7 s on 16 vCPUs (Intel Xeon).", "r²SCAN DFPT electron–phonon coupling with its ground state, Boltzmann resistivity and Eliashberg equations (4 atoms, 9×9×9 k-mesh, 3×3×3 q-mesh, 22×22×22 fine k- and q-mesh): 4.5 min on 60 vCPUs (Intel Xeon).", "Together these used 4.6 vCPU-hours."]}}